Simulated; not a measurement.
{"formula": "Pt", "space_group": "Fm-3m", "property": "the elastic constants, and the bulk, shear and Young's moduli", "method": {"name": "small strains, starting from the crystal as relaxed in r²SCAN+rVV10", "program": "our DFT code", "run_in": "r²SCAN+rVV10", "as_run": ["Our DFT code strained the relaxed crystal, in r²SCAN+rVV10."], "in_general": "The cell is strained slightly along each independent direction, its atoms are relaxed, and the elastic constants are read from the stresses, in the ground state's own method and magnetic order. The moduli are Hill's means for a dense polycrystal at 0 K. They say how a perfect crystal gives at first, and nothing of when it yields or breaks. Our DFT code, VASP or ABINIT gives the forces and stresses, and our own scripts fit the constants to them. Outside our DFT code they also relax the atoms, and they correct VASP's stress for its cutoff."}, "notes": ["Our DFT code strained the relaxed crystal, in r²SCAN+rVV10."], "values": {"bulk_modulus_in_GPa": 286, "shear_modulus_in_GPa": 55, "Young's_modulus_in_GPa": 156}, "structure": {"cell": {"a": 3.925}, "sites": [["Pt", "4a", 0, 0, 0]], "relaxed_in": "r²SCAN+rVV10", "starting_structure": "a measured one from the Crystallography Open Database"}, "notes_on_the_results": {"notes": ["Elastic constants in GPa (atoms relaxed under strains of about 2%): C₁₁ = 349, C₁₂ = 255, C₄₄ = 61.6.", "A polycrystal, by Hill's mean: bulk modulus 286 GPa, shear modulus 55.2 GPa, Young's modulus 156 GPa, Poisson's ratio 0.41."]}, "run_times": {"this_calculation": ["Our DFT code, r²SCAN+rVV10 relaxation in a fixed cell for the elastic constants, 2 runs (1 atom, 29×29×29 k-mesh, 1 step): 12 to 13 s each on 16 vCPUs (Intel Xeon)."]}}